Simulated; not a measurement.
{"formula": "Ba3Ag2In3", "space_group": "C2/m", "property": "plasma frequency and Fermi velocity", "method": {"name": "r²SCAN", "program": "The DFT code and BoltzTraP2 26.3.1", "known_error": "In our tests on 28 metals, its plasma frequencies missed the measured ones by 13% in the median and were mostly too high, most of all in the magnets Fe and FeSn, at 1.7 and 2.6 times the measured."}, "notes": ["BoltzTraP2 interpolated the bands from 1690 irreducible k-points. The sums over the Fermi surface are at 300 K, without spin–orbit coupling. The plasma frequency is Drude's, unscreened. All electrons are taken to have one mean free path λ, which isn't calculated. Correlations that make electrons heavier are left out."], "structure": {"cell": {"a": 19.343, "b": 4.723, "c": 6.052, "beta": 101.37}, "sites": [["Ba", "2a", 0, 0, 0], ["Ba", "4i", 0.1518, 0, 0.5699], ["Ag", "4i", 0.2252, 0, 0.0995], ["In", "2d", 0, 0.5, 0.5], ["In", "4i", 0.355, 0, 0.9224]], "relaxed_in": "r²SCAN", "starting_structure": "a calculated one from the Alexandria database"}, "values": {"plasma_frequency_eV": 2.99, "rms_fermi_velocity_1e5_m_per_s": 4.21, "resistivity_times_mean_free_path_1e-16_ohm_m2": 25.2, "lowest_plasma_frequency_eV": 2.01, "highest_plasma_frequency_eV": 3.76, "resistivity_times_mean_free_path_along_best_axis_1e-16_ohm_m2": 16.2, "resistivity_times_mean_free_path_along_worst_axis_1e-16_ohm_m2": 46.8}, "ground_state": {"method": "r²SCAN", "program": "dft", "energy_above_hull_meV_per_atom": 78, "magnetic_order": "none"}, "notes_on_the_results": {"notes": ["The plasma frequency is 3.76 eV along b, 2.93 at 19° from a and 2.01 at 19° from the normal to the ab plane, with a root mean square of 2.99. On their own k-mesh, these sums have 0.65 states per eV and atom at the Fermi level.", "The resistivity times λ is 16.2 × 10⁻¹⁶ Ω m² along b, 27.9 at 5° from [10−1] and 46.8 at 21° from the normal to the ab plane, with a harmonic mean of 25.2."]}, "run_times": {"this_property": ["r²SCAN single point with band energies, 7 runs (8 atoms, 196 k-points): from 13 s (bands at 80 k-points) to 36 s (bands at 1,690 k-points) on 16 vCPUs (Intel Xeon), summing to 2.9 min.", "BoltzTraP2, band interpolation and Boltzmann transport, 4 runs (8 atoms, 6 bands): from 3 s (80 irreducible k-points) to 12 s (1,690 irreducible k-points) on 4 vCPUs (Intel Xeon), summing to 22 s.", "Together these used 48 vCPU-minutes."]}}